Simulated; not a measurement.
{"formula": "Sr3(PO4)2", "space_group": "R-3m", "property": "relaxed structure and ground state", "method": {"name": "B3LYP", "program": "dft", "in_general": "The crystal is relaxed with density functional theory in a plane-wave PAW code, using B3LYP, a hybrid functional that was fitted to molecules, with a fifth of exact exchange, with spin. DFT starts from a learned potential's guess (PET-MAD or PET-OMat) where that lies near the starting structure, and from the starting structure too where the guess goes far. A few collinear magnetic orders are tried wherever a moment survives, and the relaxation keeps the starting symmetry unless such an order lowers it. All this is at 0 K, for perfectly ordered crystals, without zero-point energy, spin–orbit coupling, a Hubbard U or long-range dispersion forces. Here r²SCAN relaxes each crystal first and searches its magnetic orders. B3LYP then relaxes it again on a coarser k-mesh, and its energy is corrected to the usual mesh by the change that r²SCAN shows between the two. In HSE06, where we tested it, that leaves an error of about 2 meV per atom in an insulator, and up to 20 in a metal. Where both functionals give a crystal no moments and a gap of over 0.15 eV, and r²SCAN shows that the coarser mesh displaces its structure, that is corrected in the same way."}, "structure": {"cell": {"a": 5.467, "c": 19.95}, "sites": [["Sr", "3a", 0, 0, 0], ["Sr", "6c", 0, 0, 0.2073], ["P", "6c", 0, 0, 0.4062], ["O", "6c", 0, 0, 0.3295], ["O", "18h", 0.1542, 0.8458, 0.5676]], "relaxed_in": "B3LYP", "starting_structure": "a measured one from the Crystallography Open Database", "before_relaxation": {"space_group": "R-3m", "cell": {"a": 5.388, "c": 19.786}, "sites": [["Sr", "3a", 0, 0, 0], ["Sr", "6c", 0, 0, 0.2067], ["P", "6c", 0, 0, 0.4065], ["O", "6c", 0, 0, 0.3284], ["O", "18h", 0.1562, 0.8438, 0.5669]]}}, "values": {"volume_Å3_per_atom": 13.24, "density_g_per_cm3": 4.37, "formation_energy_eV_per_atom": -3.1, "band_gap_eV": 7.58, "least_direct_gap_eV": 7.77, "magnetic_order": "none"}, "measured": ["Measured at 300 K: a = 5.388 Å and c = 19.786 Å (Ji et al., The Journal of Physical Chemistry C, 2015; COD 1529463). The relaxed volume is 3.8% larger. In the measured cell, the relaxed fractional coordinates put every atom within 0.03 Å of its measured place."], "notes_on_the_results": {"notes": ["Relaxed Sr₃(PO₄)₂: space group R-3m, 13 atoms in the primitive cell, 13.24 Å³ per atom, 4.37 g/cm³", "Neighbours: Sr1 has 12 O (6 at 2.60 and 6 at 3.16 Å). Sr2 has 10 O (1 at 2.44, 3 at 2.75 and 6 at 2.79 Å). P has 4 O (1 at 1.53 and 3 at 1.55 Å). O1 has 1 P at 1.53 Å and 4 Sr (1 at 2.44 and 3 at 3.16 Å). O2 has 1 P at 1.55 Å and 4 Sr (1 at 2.60, 1 at 2.75 and 2 at 2.79 Å). The shortest Sr–P distance is 3.33 Å and Sr–Sr 3.55 Å.", "Formation energy: −3.100 eV per atom, from fcc Sr (space group Fm-3m), black P (space group Cmce; measured enthalpies usually start from red P or else from white P, which lies higher) and O₂ molecules.", "Magnetism: no moments.", "r²SCAN had relaxed the crystal to 12.79 Å³ per atom.", "Band gap (B3LYP): 7.58 eV, indirect, from the zone-boundary point k = (0, 0, 1.5) to Γ. The least direct gap is 7.77 eV, at Γ. On this structure r²SCAN's gap is 6.21 eV, and its least direct gap is 6.42 eV. Here k is in the reciprocal axes of the conventional cell."]}, "run_times": {"this_calculation": ["r²SCAN single point, 4 runs (13 atoms): from 4 s (25 k-points) to 10 s (108 k-points, spin-polarised) on 4 vCPUs (AMD EPYC), summing to 30 s.", "r²SCAN relaxation (13 atoms, 108 k-points, 5 steps): 10 s on 4 vCPUs (AMD EPYC).", "B3LYP relaxation (13 atoms, 25 k-points, 6 steps): 16 s on 16 vCPUs (AMD EPYC).", "r²SCAN single point with band energies, 2 runs (13 atoms, 108 k-points): 4 s (bands at 18 k-points) and 13 s (bands at 51 k-points) on 4 vCPUs (AMD EPYC).", "B3LYP single point with band energies (13 atoms, 36 k-points, bands at 2 k-points): 9 s on 16 vCPUs (AMD EPYC).", "Together these used 10 vCPU-minutes."]}}